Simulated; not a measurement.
{"series": "dissociative adsorption, as the cover of the other sites changes (reaction: GeH₃SiH₃(g) → GeH₂SiH₃* + H*; crystal: Ge; face: (001)-2×1; at the two atoms of one dimer (bare Ge and bare Ge))", "what_changes": "the cover of the other sites", "about": "These values are gathered from the members' own records, and the series may have further members that aren't given here. A pair of members is compared in the methods that have both. The methods disagree on it if two put it in opposite orders, each by more than any stated margin, and it's otherwise too close to tell if one is within that margin. Signs are counted likewise. A percentage is null where the mean size is within the margin. Agreement between methods doesn't show that they're right.", "quantities": [{"quantity": "the barrier from the lowest earlier minimum on the surface to the saddle, in eV", "methods_and_checks": [{"for": ["H"], "about": "Plane-wave PAW DFT on slabs in the DFT code, with no zero-point terms. A learned potential proposed the structures, r²SCAN+rVV10 converged them, and any other method is a single point on those. This sort of step missed our check against measurements. Against 3 measured activation energies of hydrides' and HCl's sticking on Si(001) and Ge(001), with zero-point terms added and the lowest of our mechanisms for each, r²SCAN+rVV10 was off by 0.33 eV on average (98% of their mean size), and too low in each. On the same structures the error was 0.26 eV (77%) in HSE06-D3(BJ), 0.21 eV (62%) in rev-vdW-DF2, 0.19 eV (57%) in RPBE. An apparent activation energy of sticking is only a rough measure of the saddle's energy from the gas. RPBE has no dispersion term, so can put a state that dispersion binds, as it does a large adsorbed molecule, far too high. The methods' agreement is therefore also counted without it. A value “on a cluster” is a hybrid's on the slab, corrected to the named method on a cluster that is cut from it, and so isn't independent of that hybrid's."}, {"for": ["none"], "about": "Plane-wave PAW DFT on slabs in the DFT code, with no zero-point terms. A learned potential proposed the structures, r²SCAN+rVV10 converged them, and any other method is a single point on those. This sort of step missed our check against measurements. Against 3 measured activation energies of hydrides' and HCl's sticking on Si(001) and Ge(001), with zero-point terms added and the lowest of our mechanisms for each, r²SCAN+rVV10 was off by 0.33 eV on average (98% of their mean size), and too low in each. On the same structures the error was 0.26 eV (77%) in HSE06-D3(BJ), 0.21 eV (62%) in rev-vdW-DF2, 0.19 eV (57%) in RPBE. An apparent activation energy of sticking is only a rough measure of the saddle's energy from the gas. RPBE has no dispersion term, so can put a state that dispersion binds, as it does a large adsorbed molecule, far too high. The methods' agreement is therefore also counted without it."}], "members": [{"member": "H", "r²SCAN+rVV10": 0.52, "HSE06-D3(BJ)": 0.6, "rev-vdW-DF2": 0.6, "RPBE": 0.38, "ωB97M-V on a cluster": 0.76}, {"member": "none", "r²SCAN+rVV10": 0.55, "HSE06-D3(BJ)": 0.65, "rev-vdW-DF2": 0.61, "RPBE": 0.49}], "agreement": {"margin": 0.03, "all methods but RPBE and ωB97M-V on a cluster": {"on_each_member's_sign": {"agree": 2, "disagree": 0}, "on_each_pair's_order": {"agree": 0, "disagree": 0, "too_close_to_tell": 1}}, "all methods": {"on_each_member's_sign": {"agree": 2, "disagree": 0}, "on_each_pair's_order": {"agree": 0, "disagree": 0, "too_close_to_tell": 1}}, "HSE06-D3(BJ) against r²SCAN+rVV10": {"on_each_member's_sign": {"agree": 2, "disagree": 0}, "on_each_pair's_order": {"agree": 0, "disagree": 0, "too_close_to_tell": 1}, "mean_difference": 0.09, "mean_absolute_difference_as_percent_of_the_mean_size": 16.8, "mean_absolute_difference_in_changes_between_members_as_percent_of_their_mean_size": 66.7}, "rev-vdW-DF2 against r²SCAN+rVV10": {"on_each_member's_sign": {"agree": 2, "disagree": 0}, "on_each_pair's_order": {"agree": 0, "disagree": 0, "too_close_to_tell": 1}, "mean_difference": 0.07, "mean_absolute_difference_as_percent_of_the_mean_size": 13.1, "mean_absolute_difference_in_changes_between_members_as_percent_of_their_mean_size": 66.7}, "RPBE against r²SCAN+rVV10": {"on_each_member's_sign": {"agree": 2, "disagree": 0}, "on_each_pair's_order": {"agree": 0, "disagree": 0, "too_close_to_tell": 1}, "mean_difference": -0.1, "mean_absolute_difference_as_percent_of_the_mean_size": 18.7, "mean_absolute_difference_in_changes_between_members_as_percent_of_their_mean_size": 266.7}}}, {"quantity": "the largest rise on the whole way from the reactants to the products, any desorption included, in eV", "methods_and_checks": [{"for": ["H"], "about": "Plane-wave PAW DFT on slabs in the DFT code, with no zero-point terms. A learned potential proposed the structures, r²SCAN+rVV10 converged them, and any other method is a single point on those. This sort of step missed our check against measurements. Against 3 measured activation energies of hydrides' and HCl's sticking on Si(001) and Ge(001), with zero-point terms added and the lowest of our mechanisms for each, r²SCAN+rVV10 was off by 0.33 eV on average (98% of their mean size), and too low in each. On the same structures the error was 0.26 eV (77%) in HSE06-D3(BJ), 0.21 eV (62%) in rev-vdW-DF2, 0.19 eV (57%) in RPBE. An apparent activation energy of sticking is only a rough measure of the saddle's energy from the gas. RPBE has no dispersion term, so can put a state that dispersion binds, as it does a large adsorbed molecule, far too high. The methods' agreement is therefore also counted without it. A value “on a cluster” is a hybrid's on the slab, corrected to the named method on a cluster that is cut from it, and so isn't independent of that hybrid's."}, {"for": ["none"], "about": "Plane-wave PAW DFT on slabs in the DFT code, with no zero-point terms. A learned potential proposed the structures, r²SCAN+rVV10 converged them, and any other method is a single point on those. This sort of step missed our check against measurements. Against 3 measured activation energies of hydrides' and HCl's sticking on Si(001) and Ge(001), with zero-point terms added and the lowest of our mechanisms for each, r²SCAN+rVV10 was off by 0.33 eV on average (98% of their mean size), and too low in each. On the same structures the error was 0.26 eV (77%) in HSE06-D3(BJ), 0.21 eV (62%) in rev-vdW-DF2, 0.19 eV (57%) in RPBE. An apparent activation energy of sticking is only a rough measure of the saddle's energy from the gas. RPBE has no dispersion term, so can put a state that dispersion binds, as it does a large adsorbed molecule, far too high. The methods' agreement is therefore also counted without it."}], "members": [{"member": "H", "r²SCAN+rVV10": 0.52, "HSE06-D3(BJ)": 0.6, "rev-vdW-DF2": 0.6, "RPBE": 0.62, "ωB97M-V on a cluster": 0.76}, {"member": "none", "r²SCAN+rVV10": 0.55, "HSE06-D3(BJ)": 0.65, "rev-vdW-DF2": 0.61, "RPBE": 0.68}], "agreement": {"margin": 0.03, "all methods but RPBE and ωB97M-V on a cluster": {"on_each_member's_sign": {"agree": 2, "disagree": 0}, "on_each_pair's_order": {"agree": 0, "disagree": 0, "too_close_to_tell": 1}}, "all methods": {"on_each_member's_sign": {"agree": 2, "disagree": 0}, "on_each_pair's_order": {"agree": 0, "disagree": 0, "too_close_to_tell": 1}}, "HSE06-D3(BJ) against r²SCAN+rVV10": {"on_each_member's_sign": {"agree": 2, "disagree": 0}, "on_each_pair's_order": {"agree": 0, "disagree": 0, "too_close_to_tell": 1}, "mean_difference": 0.09, "mean_absolute_difference_as_percent_of_the_mean_size": 16.8, "mean_absolute_difference_in_changes_between_members_as_percent_of_their_mean_size": 66.7}, "rev-vdW-DF2 against r²SCAN+rVV10": {"on_each_member's_sign": {"agree": 2, "disagree": 0}, "on_each_pair's_order": {"agree": 0, "disagree": 0, "too_close_to_tell": 1}, "mean_difference": 0.07, "mean_absolute_difference_as_percent_of_the_mean_size": 13.1, "mean_absolute_difference_in_changes_between_members_as_percent_of_their_mean_size": 66.7}, "RPBE against r²SCAN+rVV10": {"on_each_member's_sign": {"agree": 2, "disagree": 0}, "on_each_pair's_order": {"agree": 0, "disagree": 0, "too_close_to_tell": 1}, "mean_difference": 0.115, "mean_absolute_difference_as_percent_of_the_mean_size": 21.5, "mean_absolute_difference_in_changes_between_members_as_percent_of_their_mean_size": 100.0}}}, {"quantity": "the saddle's energy from the gas, in eV", "methods_and_checks": [{"for": ["H"], "about": "Plane-wave PAW DFT on slabs in the DFT code, with no zero-point terms. A learned potential proposed the structures, r²SCAN+rVV10 converged them, and any other method is a single point on those. This sort of step missed our check against measurements. Against 3 measured activation energies of hydrides' and HCl's sticking on Si(001) and Ge(001), with zero-point terms added and the lowest of our mechanisms for each, r²SCAN+rVV10 was off by 0.33 eV on average (98% of their mean size), and too low in each. On the same structures the error was 0.26 eV (77%) in HSE06-D3(BJ), 0.21 eV (62%) in rev-vdW-DF2, 0.19 eV (57%) in RPBE. An apparent activation energy of sticking is only a rough measure of the saddle's energy from the gas. RPBE has no dispersion term, so can put a state that dispersion binds, as it does a large adsorbed molecule, far too high. The methods' agreement is therefore also counted without it. A value “on a cluster” is a hybrid's on the slab, corrected to the named method on a cluster that is cut from it, and so isn't independent of that hybrid's."}, {"for": ["none"], "about": "Plane-wave PAW DFT on slabs in the DFT code, with no zero-point terms. A learned potential proposed the structures, r²SCAN+rVV10 converged them, and any other method is a single point on those. This sort of step missed our check against measurements. Against 3 measured activation energies of hydrides' and HCl's sticking on Si(001) and Ge(001), with zero-point terms added and the lowest of our mechanisms for each, r²SCAN+rVV10 was off by 0.33 eV on average (98% of their mean size), and too low in each. On the same structures the error was 0.26 eV (77%) in HSE06-D3(BJ), 0.21 eV (62%) in rev-vdW-DF2, 0.19 eV (57%) in RPBE. An apparent activation energy of sticking is only a rough measure of the saddle's energy from the gas. RPBE has no dispersion term, so can put a state that dispersion binds, as it does a large adsorbed molecule, far too high. The methods' agreement is therefore also counted without it."}], "members": [{"member": "H", "r²SCAN+rVV10": -0.02, "HSE06-D3(BJ)": -0.12, "rev-vdW-DF2": 0.11, "RPBE": 0.62, "ωB97M-V on a cluster": 0.1}, {"member": "none", "r²SCAN+rVV10": -0.06, "HSE06-D3(BJ)": -0.13, "rev-vdW-DF2": 0.1, "RPBE": 0.68}], "agreement": {"margin": 0.03, "all methods but RPBE and ωB97M-V on a cluster": {"on_each_member's_sign": {"agree": 0, "disagree": 2}, "on_each_pair's_order": {"agree": 0, "disagree": 0, "too_close_to_tell": 1}}, "all methods": {"on_each_member's_sign": {"agree": 0, "disagree": 2}, "on_each_pair's_order": {"agree": 0, "disagree": 1}}, "HSE06-D3(BJ) against r²SCAN+rVV10": {"on_each_member's_sign": {"agree": 1, "disagree": 0, "too_close_to_tell": 1}, "on_each_pair's_order": {"agree": 0, "disagree": 0, "too_close_to_tell": 1}, "mean_difference": -0.085, "mean_absolute_difference_as_percent_of_the_mean_size": 212.5, "mean_absolute_difference_in_changes_between_members_as_percent_of_their_mean_size": 75.0}, "rev-vdW-DF2 against r²SCAN+rVV10": {"on_each_member's_sign": {"agree": 0, "disagree": 1, "too_close_to_tell": 1}, "on_each_pair's_order": {"agree": 0, "disagree": 0, "too_close_to_tell": 1}, "mean_difference": 0.145, "mean_absolute_difference_as_percent_of_the_mean_size": 362.5, "mean_absolute_difference_in_changes_between_members_as_percent_of_their_mean_size": 75.0}, "RPBE against r²SCAN+rVV10": {"on_each_member's_sign": {"agree": 0, "disagree": 1, "too_close_to_tell": 1}, "on_each_pair's_order": {"agree": 0, "disagree": 1}, "mean_difference": 0.69, "mean_absolute_difference_as_percent_of_the_mean_size": 1725.0, "mean_absolute_difference_in_changes_between_members_as_percent_of_their_mean_size": 250.0}}}, {"quantity": "the adsorption energy, in eV", "methods_and_checks": [{"for": ["H"], "about": "Plane-wave PAW DFT on slabs in the DFT code, with no zero-point terms. A learned potential proposed the structures, r²SCAN+rVV10 converged them, and any other method is a single point on those. This sort of step missed our check against measurements. Against 3 measured activation energies of hydrides' and HCl's sticking on Si(001) and Ge(001), with zero-point terms added and the lowest of our mechanisms for each, r²SCAN+rVV10 was off by 0.33 eV on average (98% of their mean size), and too low in each. On the same structures the error was 0.26 eV (77%) in HSE06-D3(BJ), 0.21 eV (62%) in rev-vdW-DF2, 0.19 eV (57%) in RPBE. An apparent activation energy of sticking is only a rough measure of the saddle's energy from the gas. RPBE has no dispersion term, so can put a state that dispersion binds, as it does a large adsorbed molecule, far too high. The methods' agreement is therefore also counted without it. A value “on a cluster” is a hybrid's on the slab, corrected to the named method on a cluster that is cut from it, and so isn't independent of that hybrid's."}, {"for": ["none"], "about": "Plane-wave PAW DFT on slabs in the DFT code, with no zero-point terms. A learned potential proposed the structures, r²SCAN+rVV10 converged them, and any other method is a single point on those. This sort of step missed our check against measurements. Against 3 measured activation energies of hydrides' and HCl's sticking on Si(001) and Ge(001), with zero-point terms added and the lowest of our mechanisms for each, r²SCAN+rVV10 was off by 0.33 eV on average (98% of their mean size), and too low in each. On the same structures the error was 0.26 eV (77%) in HSE06-D3(BJ), 0.21 eV (62%) in rev-vdW-DF2, 0.19 eV (57%) in RPBE. An apparent activation energy of sticking is only a rough measure of the saddle's energy from the gas. RPBE has no dispersion term, so can put a state that dispersion binds, as it does a large adsorbed molecule, far too high. The methods' agreement is therefore also counted without it."}], "members": [{"member": "H", "r²SCAN+rVV10": -0.54, "HSE06-D3(BJ)": -0.72, "rev-vdW-DF2": -0.49, "RPBE": 0.24, "ωB97M-V on a cluster": -0.66}, {"member": "none", "r²SCAN+rVV10": -0.61, "HSE06-D3(BJ)": -0.78, "rev-vdW-DF2": -0.51, "RPBE": 0.19}], "agreement": {"margin": 0.03, "all methods but RPBE and ωB97M-V on a cluster": {"on_each_member's_sign": {"agree": 2, "disagree": 0}, "on_each_pair's_order": {"agree": 0, "disagree": 0, "too_close_to_tell": 1}}, "all methods": {"on_each_member's_sign": {"agree": 0, "disagree": 2}, "on_each_pair's_order": {"agree": 0, "disagree": 0, "too_close_to_tell": 1}}, "HSE06-D3(BJ) against r²SCAN+rVV10": {"on_each_member's_sign": {"agree": 2, "disagree": 0}, "on_each_pair's_order": {"agree": 1, "disagree": 0}, "mean_difference": -0.175, "mean_absolute_difference_as_percent_of_the_mean_size": 30.4, "mean_absolute_difference_in_changes_between_members_as_percent_of_their_mean_size": 14.3}, "rev-vdW-DF2 against r²SCAN+rVV10": {"on_each_member's_sign": {"agree": 2, "disagree": 0}, "on_each_pair's_order": {"agree": 0, "disagree": 0, "too_close_to_tell": 1}, "mean_difference": 0.075, "mean_absolute_difference_as_percent_of_the_mean_size": 13.0, "mean_absolute_difference_in_changes_between_members_as_percent_of_their_mean_size": 71.4}, "RPBE against r²SCAN+rVV10": {"on_each_member's_sign": {"agree": 0, "disagree": 2}, "on_each_pair's_order": {"agree": 1, "disagree": 0}, "mean_difference": 0.79, "mean_absolute_difference_as_percent_of_the_mean_size": 137.4, "mean_absolute_difference_in_changes_between_members_as_percent_of_their_mean_size": 28.6}}}, {"quantity": "the reaction energy, in eV", "methods_and_checks": [{"for": ["H"], "about": "Plane-wave PAW DFT on slabs in the DFT code, with no zero-point terms. A learned potential proposed the structures, r²SCAN+rVV10 converged them, and any other method is a single point on those. This sort of step missed our check against measurements. Against 3 measured activation energies of hydrides' and HCl's sticking on Si(001) and Ge(001), with zero-point terms added and the lowest of our mechanisms for each, r²SCAN+rVV10 was off by 0.33 eV on average (98% of their mean size), and too low in each. On the same structures the error was 0.26 eV (77%) in HSE06-D3(BJ), 0.21 eV (62%) in rev-vdW-DF2, 0.19 eV (57%) in RPBE. An apparent activation energy of sticking is only a rough measure of the saddle's energy from the gas. RPBE has no dispersion term, so can put a state that dispersion binds, as it does a large adsorbed molecule, far too high. The methods' agreement is therefore also counted without it. A value “on a cluster” is a hybrid's on the slab, corrected to the named method on a cluster that is cut from it, and so isn't independent of that hybrid's."}, {"for": ["none"], "about": "Plane-wave PAW DFT on slabs in the DFT code, with no zero-point terms. A learned potential proposed the structures, r²SCAN+rVV10 converged them, and any other method is a single point on those. This sort of step missed our check against measurements. Against 3 measured activation energies of hydrides' and HCl's sticking on Si(001) and Ge(001), with zero-point terms added and the lowest of our mechanisms for each, r²SCAN+rVV10 was off by 0.33 eV on average (98% of their mean size), and too low in each. On the same structures the error was 0.26 eV (77%) in HSE06-D3(BJ), 0.21 eV (62%) in rev-vdW-DF2, 0.19 eV (57%) in RPBE. An apparent activation energy of sticking is only a rough measure of the saddle's energy from the gas. RPBE has no dispersion term, so can put a state that dispersion binds, as it does a large adsorbed molecule, far too high. The methods' agreement is therefore also counted without it."}], "members": [{"member": "H", "r²SCAN+rVV10": -2.0, "HSE06-D3(BJ)": -2.18, "rev-vdW-DF2": -1.61, "RPBE": -0.98, "ωB97M-V on a cluster": -2.16}, {"member": "none", "r²SCAN+rVV10": -1.92, "HSE06-D3(BJ)": -2.09, "rev-vdW-DF2": -1.55, "RPBE": -0.9}], "agreement": {"margin": 0.03, "all methods but RPBE and ωB97M-V on a cluster": {"on_each_member's_sign": {"agree": 2, "disagree": 0}, "on_each_pair's_order": {"agree": 1, "disagree": 0}}, "all methods": {"on_each_member's_sign": {"agree": 2, "disagree": 0}, "on_each_pair's_order": {"agree": 1, "disagree": 0}}, "HSE06-D3(BJ) against r²SCAN+rVV10": {"on_each_member's_sign": {"agree": 2, "disagree": 0}, "on_each_pair's_order": {"agree": 1, "disagree": 0}, "mean_difference": -0.175, "mean_absolute_difference_as_percent_of_the_mean_size": 8.9, "mean_absolute_difference_in_changes_between_members_as_percent_of_their_mean_size": 12.5}, "rev-vdW-DF2 against r²SCAN+rVV10": {"on_each_member's_sign": {"agree": 2, "disagree": 0}, "on_each_pair's_order": {"agree": 1, "disagree": 0}, "mean_difference": 0.38, "mean_absolute_difference_as_percent_of_the_mean_size": 19.4, "mean_absolute_difference_in_changes_between_members_as_percent_of_their_mean_size": 25.0}, "RPBE against r²SCAN+rVV10": {"on_each_member's_sign": {"agree": 2, "disagree": 0}, "on_each_pair's_order": {"agree": 1, "disagree": 0}, "mean_difference": 1.02, "mean_absolute_difference_as_percent_of_the_mean_size": 52.0, "mean_absolute_difference_in_changes_between_members_as_percent_of_their_mean_size": 0.0}}}]}